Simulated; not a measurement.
{"material": "amorphous SiO₂/largely crystalline HfO₂ with an oxide layer of 50% La and 50% Lu, at 3.6×10¹⁴ cations/cm²", "family": "thinner and thicker dipole layers between amorphous silica and largely crystalline hafnia", "design": {"dopant": "Lu", "codopant": "La", "share": 50, "cations": 4}, "added_cations_1e14_per_cm2": {"La": 1.81, "Lu": 1.81}, "method": "Learned potentials made this structure. NEP89 quenched the two films, and PET-MAD relaxed them, and then, with every mass set to 25 u, melted the middle of the stack at 5000 K, held it at 3200 K for 4.5 ps, cooled it to 1400 K in 9 ps and then to 100 K, and relaxed it. r²SCAN at 500 eV (PAW, Γ point, dipole correction) then relaxed it for up to 12 steps, towards 0.12 eV/Å. Atoms tagged 0 stayed where the potentials put them, and those tagged 2 moved as one body. The undoped stacks' and crystalline oxides' values were calculated beforehand in the DFT code, with the same PAW files. A threshold shift is the vacuum step of a blank, which is the same stack with a layer of HfO₂, less this stack's. The blank's layer has as many cations as this one. What HSE06 adds to the blank is taken from a blank with eight. No cell was tested for whether bonds still join the silica to the hafnia.", "check_against_measurements": "At this dose the method failed its check. With La, Al and Y, mean shifts from the blank were 0.165 V off, where predicting no shift gives 0.166, though the three came out in the measured order. From the stack with no layer, which wasn't the check's zero, they were 0.05 V off. The measured values were interpolated or scaled from other doses, and the other elements and quantities are unchecked at this one. Measured with La alone, in other stacks: −55 mV for each 10¹⁴/cm² (Suarez-Segovia et al., IEEE Electron Device Letters), and −0.35 V from a cap of unknown dose (Sato et al., VLSI Symposium 2008). No measured shift was compared for Lu.", "limits": "There is no silicon channel, gate metal or fixed charge, and the layer was put at the interface by hand. The potentials have no explicit long-range electrostatics. PET-MAD's energies favour large dipoles more than r²SCAN's do, so it probably exaggerates differences between layers. The slab's free faces can set its gap. The melt's height is fixed by an assumed volume for each oxide, which the added thickness mostly repeats.", "note": "This is one small glass. Its step scatters from glass to glass by 0.6 to 1.2 V, depending on the layer, so only the mean of many is a prediction. A state's shares are as the DFT code divides it among the atoms, and another division would give other shares.", "zero_of_the_shifts": "The blank only adds HfO₂ to HfO₂, which should shift nothing, yet its vacuum step lies 0.21 ± 0.05 V from that of the stack with no layer, for an unknown cause. So the zero of these shifts is unsure by about that much, and those from the blank were mostly more negative than the measured ones.", "threshold_shift_of_all_cells_V": {"mean": -0.319, "standard_error": 0.07, "cells": 128, "mean_from_the_stack_with_no_layer": -0.106}, "r2SCAN": {"vacuum_step_hafnia_less_silica_eV": -2.194, "slab_gap_eV": 3.968, "highest_filled_state_shares": {"Si": 0.02, "O": 0.93, "Hf": 0.02, "La": 0.01, "Lu": 0.02}, "lowest_empty_state_shares": {"Si": 0.0, "O": 0.39, "Hf": 0.61, "La": 0.0, "Lu": 0.0}, "threshold_shift_V": 0.593, "largest_force_left_eV_per_angstrom": 0.095, "dopants": {"La": {"effective_coordination_number": 4.21, "oxygen_bond_angstrom": 2.341, "share_of_its_oxygens_on_Si": 0.67, "share_of_its_oxygens_on_Hf": 0.33}, "Lu": {"effective_coordination_number": 4.69, "oxygen_bond_angstrom": 2.156, "share_of_its_oxygens_on_Si": 0.62, "share_of_its_oxygens_on_Hf": 0.5}}, "Si_O_Si_bridges": 42, "oxygens_on_one_Si": 12, "O_O_bonds": 0}, "structure_from_the_learned_potentials": {"cell_angstrom": [10.5, 10.5, 28.0], "elements": "Si Si O O Si O O Si O Si Si Si O O O O Si Si O O O O Si O O O O O Si O Si O O O O O Si O Si O Si O O O O O O O O O Si O Si Si Si Si O Si O O O O O Si Si O O O O O O Si O O O O O O Hf O O O O O Hf O O Hf O Hf O O Hf O O O Hf Hf O Hf Hf O O Hf O O O O Hf Hf O Hf Hf Hf O O O O Hf O O O O O O O Hf O Hf Hf O O Hf O O O O Hf Hf Hf O Hf O O O La O O O O O La Lu Lu", "tags": "1001111011100101110100101010010110101001110001111110100011100001001110101122122121122222211111211212222112122221212111122211111121222121212111221111111111", "positions_angstrom": [[9.554, 6.635, 15.195], [10.06, 7.42, 6.337], [2.42, 7.739, 7.476], [3.592, 8.138, 9.852], [1.47, 0.383, 14.173], [0.754, 3.589, 9.451], [3.883, 8.135, 12.635], [6.4, 3.985, 6.884], [7.183, 0.772, 11.026], [3.523, 2.356, 10.904], [9.89, 1.734, 12.706], [7.18, 6.887, 6.031], [9.618, 8.591, 7.389], [4.684, 1.254, 10.781], [2.889, 2.609, 8.4], [9.819, 0.263, 11.966], [10.343, 4.145, 10.652], [7.817, 3.605, 9.515], [6.654, 5.325, 5.941], [1.705, 6.699, 13.073], [2.307, 5.9, 5.68], [6.117, 7.909, 5.3], [3.143, 7.031, 13.677], [0.992, 3.598, 6.874], [8.946, 4.621, 10.043], [8.722, 7.001, 5.472], [10.257, 8.03, 11.94], [6.251, 1.048, 8.448], [8.091, 9.01, 7.754], [0.403, 5.466, 11.367], [3.432, 8.661, 8.326], [2.223, 1.423, 10.506], [3.566, 3.011, 12.374], [0.709, 1.144, 8.321], [10.122, 2.939, 11.682], [4.889, 4.062, 7.453], [0.211, 6.566, 12.538], [2.571, 5.163, 8.154], [4.986, 8.916, 5.926], [0.988, 9.68, 10.27], [1.709, 0.319, 9.368], [0.739, 1.727, 13.64], [0.806, 8.001, 5.433], [0.138, 6.085, 7.098], [6.625, 2.439, 6.303], [2.962, 8.001, 14.981], [8.463, 2.096, 9.232], [7.167, 5.884, 17.248], [8.606, 1.958, 13.598], [6.668, 3.562, 10.609], [4.596, 7.993, 11.133], [2.778, 10.134, 8.319], [0.36, 9.532, 11.776], [1.266, 2.675, 8.209], [3.678, 4.028, 8.52], [6.469, 0.862, 6.823], [5.358, 6.607, 11.062], [5.74, 0.323, 11.547], [10.206, 0.771, 18.676], [7.447, 4.266, 8.083], [7.717, 10.283, 6.767], [4.834, 8.659, 7.532], [3.55, 8.438, 5.239], [7.541, 0.778, 9.46], [1.484, 5.181, 6.928], [7.299, 7.582, 7.517], [3.973, 3.822, 10.122], [8.08, 9.752, 9.193], [2.977, 0.82, 14.515], [5.354, 0.035, 5.898], [5.554, 9.287, 11.118], [2.321, 7.546, 5.861], [2.758, 9.753, 17.05], [5.647, 0.59, 15.81], [3.632, 4.278, 22.71], [6.077, 7.772, 22.758], [7.788, 0.887, 19.14], [6.397, 6.02, 20.946], [7.514, 0.773, 21.226], [1.988, 6.262, 17.269], [3.676, 6.017, 20.749], [0.764, 10.392, 15.565], [2.534, 7.845, 19.155], [8.931, 9.52, 20.749], [7.514, 4.272, 21.232], [8.885, 7.773, 22.706], [3.631, 0.773, 22.701], [2.265, 7.77, 21.227], [6.072, 0.768, 22.75], [1.046, 4.339, 17.088], [4.919, 0.544, 18.786], [1.434, 4.397, 15.229], [9.028, 9.556, 18.654], [7.537, 9.671, 17.259], [8.878, 0.775, 22.702], [2.502, 2.487, 17.023], [1.538, 8.128, 16.52], [10.179, 6.02, 22.335], [10.202, 4.349, 18.759], [2.266, 4.272, 21.232], [4.93, 9.518, 22.329], [6.396, 2.523, 20.943], [1.151, 9.521, 20.948], [6.25, 4.185, 16.771], [5.91, 3.64, 14.863], [6.076, 4.268, 22.761], [9.789, 5.648, 16.565], [8.924, 2.526, 20.749], [4.928, 6.019, 22.337], [2.262, 0.772, 21.23], [3.675, 2.528, 20.751], [8.769, 5.789, 18.527], [7.517, 7.77, 21.231], [3.641, 2.408, 18.683], [1.146, 6.02, 20.94], [0.101, 8.8, 17.799], [8.192, 7.412, 15.456], [8.088, 7.706, 19.014], [9.112, 2.561, 18.522], [8.883, 4.278, 22.707], [3.678, 9.518, 20.745], [1.145, 2.521, 20.94], [2.397, 0.798, 19.097], [4.539, 5.108, 17.106], [2.658, 4.259, 19.023], [10.49, 2.537, 16.992], [1.186, 0.851, 17.307], [4.975, 7.789, 18.167], [10.178, 9.52, 22.336], [3.579, 6.134, 18.512], [0.827, 7.768, 22.757], [0.821, 0.772, 22.759], [4.927, 2.521, 22.336], [7.698, 2.455, 16.856], [0.826, 4.268, 22.757], [7.673, 4.171, 19.051], [3.634, 7.771, 22.7], [3.818, 9.37, 18.677], [10.176, 2.521, 22.334], [6.731, 7.85, 16.726], [5.402, 2.772, 17.9], [6.441, 0.946, 17.572], [6.401, 9.519, 20.938], [8.924, 6.023, 20.749], [9.625, 6.017, 13.658], [3.215, 3.368, 14.607], [5.663, 0.504, 13.15], [1.449, 9.762, 12.983], [0.264, 7.678, 15.168], [3.987, 5.671, 13.781], [5.591, 8.241, 15.321], [5.511, 4.709, 12.102], [6.823, 1.768, 14.473], [4.443, 9.728, 14.519]]}, "structure_after_r2SCAN": {"cell_angstrom": [10.5, 10.5, 28.0], "elements": "Si Si O O Si O O Si O Si Si Si O O O O Si Si O O O O Si O O O O O Si O Si O O O O O Si O Si O Si O O O O O O O O O Si O Si Si Si Si O Si O O O O O Si Si O O O O O O Si O O O O O O Hf O O O O O Hf O O Hf O Hf O O Hf O O O Hf Hf O Hf Hf O O Hf O O O O Hf Hf O Hf Hf Hf O O O O Hf O O O O O O O Hf O Hf Hf O O Hf O O O O Hf Hf Hf O Hf O O O La O O O O O La Lu Lu", "tags": "1001111011100101110100101010010110101001110001111110100011100001001110101122122121122222211111211212222112122221212111122211111121222121212111221111111111", "positions_angstrom": [[9.612, 6.483, 15.215], [10.06, 7.42, 6.337], [2.42, 7.739, 7.476], [3.585, 8.141, 9.856], [1.543, 0.288, 14.13], [0.754, 3.577, 9.452], [3.952, 8.05, 12.626], [6.4, 3.985, 6.884], [7.202, 0.764, 11.019], [3.546, 2.297, 10.874], [9.958, 1.687, 12.719], [7.18, 6.887, 6.031], [9.618, 8.591, 7.389], [4.69, 1.175, 10.757], [2.889, 2.609, 8.4], [9.843, 0.214, 11.994], [10.345, 4.105, 10.659], [7.823, 3.579, 9.498], [6.654, 5.325, 5.941], [1.738, 6.671, 13.041], [2.307, 5.9, 5.68], [6.117, 7.909, 5.3], [3.183, 6.944, 13.638], [0.992, 3.598, 6.874], [8.94, 4.583, 10.07], [8.722, 7.001, 5.472], [10.259, 7.98, 11.944], [6.251, 1.048, 8.448], [8.091, 9.01, 7.754], [0.43, 5.424, 11.353], [3.432, 8.661, 8.326], [2.228, 1.391, 10.499], [3.622, 2.924, 12.354], [0.709, 1.144, 8.321], [10.152, 2.896, 11.692], [4.889, 4.062, 7.453], [0.242, 6.517, 12.52], [2.571, 5.163, 8.154], [4.986, 8.916, 5.926], [0.969, 9.652, 10.246], [1.694, 0.301, 9.358], [0.84, 1.658, 13.61], [0.806, 8.001, 5.433], [0.138, 6.085, 7.098], [6.625, 2.439, 6.303], [3.011, 7.88, 14.97], [8.484, 2.081, 9.206], [7.192, 5.714, 17.25], [8.697, 1.922, 13.648], [6.66, 3.488, 10.573], [4.628, 7.952, 11.094], [2.778, 10.134, 8.319], [0.372, 9.478, 11.757], [1.266, 2.675, 8.209], [3.678, 4.028, 8.52], [6.469, 0.862, 6.823], [5.373, 6.563, 10.974], [5.768, 0.268, 11.524], [10.227, 0.652, 18.771], [7.447, 4.266, 8.083], [7.717, 10.283, 6.767], [4.834, 8.659, 7.532], [3.55, 8.438, 5.239], [7.548, 0.776, 9.448], [1.484, 5.181, 6.928], [7.299, 7.582, 7.517], [3.98, 3.783, 10.117], [8.077, 9.746, 9.194], [3.062, 0.691, 14.464], [5.354, 0.035, 5.898], [5.606, 9.232, 11.09], [2.321, 7.546, 5.861], [2.848, 9.596, 17.028], [5.726, 0.409, 15.802], [3.669, 4.091, 22.715], [6.114, 7.586, 22.763], [7.811, 0.694, 19.148], [6.434, 5.834, 20.951], [7.551, 0.586, 21.231], [2.005, 6.087, 17.287], [3.713, 5.83, 20.755], [0.831, 10.298, 15.507], [2.555, 7.676, 19.153], [8.968, 9.333, 20.754], [7.552, 4.085, 21.237], [8.922, 7.586, 22.712], [3.668, 0.586, 22.706], [2.303, 7.583, 21.233], [6.11, 0.581, 22.756], [1.071, 4.121, 17.081], [4.955, 0.357, 18.782], [1.486, 4.253, 15.248], [9.082, 9.426, 18.656], [7.586, 9.504, 17.27], [8.916, 0.588, 22.707], [2.51, 2.276, 17.029], [1.638, 7.96, 16.519], [10.216, 5.833, 22.34], [10.224, 4.179, 18.763], [2.303, 4.085, 21.237], [4.968, 9.331, 22.334], [6.433, 2.336, 20.949], [1.188, 9.334, 20.953], [6.267, 4.015, 16.793], [5.919, 3.476, 14.897], [6.113, 4.081, 22.766], [9.824, 5.467, 16.562], [8.962, 2.339, 20.755], [4.965, 5.832, 22.342], [2.3, 0.586, 21.235], [3.712, 2.342, 20.756], [8.797, 5.608, 18.513], [7.554, 7.583, 21.236], [3.649, 2.208, 18.67], [1.184, 5.833, 20.946], [0.245, 8.906, 17.738], [8.242, 7.251, 15.471], [8.212, 7.54, 18.996], [9.138, 2.396, 18.528], [8.92, 4.091, 22.712], [3.716, 9.331, 20.75], [1.183, 2.334, 20.945], [2.428, 0.586, 19.108], [4.557, 4.932, 17.122], [2.689, 4.071, 19.036], [10.502, 2.336, 17.01], [1.174, 0.604, 17.335], [5.004, 7.605, 18.171], [10.215, 9.333, 22.342], [3.592, 5.945, 18.516], [0.864, 7.581, 22.762], [0.859, 0.586, 22.764], [4.965, 2.334, 22.341], [7.72, 2.292, 16.87], [0.863, 4.082, 22.763], [7.688, 3.999, 19.058], [3.672, 7.584, 22.705], [3.855, 9.192, 18.678], [10.214, 2.334, 22.339], [6.776, 7.689, 16.725], [5.412, 2.591, 17.907], [6.471, 0.782, 17.574], [6.439, 9.332, 20.943], [8.962, 5.836, 20.754], [9.716, 5.919, 13.67], [3.258, 3.204, 14.582], [5.709, 0.414, 13.135], [1.499, 9.683, 12.933], [0.3, 7.552, 15.239], [3.998, 5.57, 13.748], [5.637, 8.052, 15.32], [5.514, 4.675, 12.054], [6.898, 1.639, 14.478], [4.518, 9.594, 14.511]]}, "run_times": ["melt and quench of 2 cells with the learned potential PET-MAD, 64 runs (154 atoms): 2,233 to 4,545 s each on 4 vCPUs (AMD EPYC, Intel Xeon).", "r²SCAN relaxation, 128 runs (154 atoms): 103 to 852 s each on 16 vCPUs (AMD EPYC, Intel Xeon).", "HSE06 single point, 4 runs (154 atoms): 422 to 694 s each on 16 vCPUs (AMD EPYC)."]}